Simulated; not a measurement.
{"material": "amorphous BaTiO₃ on InP", "family": "amorphous insulators on silicon, germanium and other cubic channels", "design": {"channel": "InP", "host": "Ti", "guest": "Ba", "share": 0.5, "nitrogen": 0}, "what": "one periodic stack of amorphous BaTiO₃ and InP(001), with two interfaces", "formula": "Ba27In48Ti27O93P40", "method": "A stack is periodic, with two abrupt interfaces on InP(001), and has no native oxide, interlayer, hydrogen or fixed charge. Both of the channel's faces end in In. The insulator has just enough extra anions to take the electrons of the faces' cut bonds. The insulator was melted and quenched between the faces by the learned potential PET-MAD, with every mass set to 25 u, under restraints that keep the channel whole, its back bonds free of anions, the anions apart and the film unpolarised. Then r²SCAN relaxed it for up to about eight steps at one k-point, with the channel's inner planes held, and lined up the two sides by the potentials at their atoms. The insulator's edges are medians over 6 cells of the glass alone, which PET-MAD quenched and r²SCAN relaxed. They are from PBE0 with 1/ε∞ of exact exchange, in one snapshot of PET-MAD's zero-point and 300 K vibrations. The channel's edges are HSE06's at r²SCAN's lattice, with the valence edge raised as spin–orbit coupling raises r²SCAN's. The code is our DFT code, but for the channel's lattice and spin–orbit shift and the glass's ε∞, which are VASP's.", "check_against_measurements": {"summary": "This method failed its check, against internal photoemission from one group on 12 channels and photoemission from seven groups on silicon. Between channels, a change in the insulator's conduction edge over the channel's valence edge was 0.68 eV off (root mean square), where 0.5 was allowed and predicting no change gives 0.70. A change of insulator was 0.69 eV off for electrons, against 0.64, and 0.87 for holes, against 0.92. Without silica, both were about twice as far off as predicting no change. Against internal photoemission, the conduction edges of insulators other than silica lay 0.5 eV too low on silicon, on average, and 0.5 eV too high on germanium. Barriers for holes were 0.7 eV too high on average, and Al₂O₃'s and HfO₂'s on silicon 0.9 to 2.3 eV too high. Nine of the alloy channels weren't compared, SiGe among them. The channel's gap, which the barrier for electrons subtracts, is unchecked, as are the density, the permittivity and the bonds.", "properties": {}}, "caveats": ["The potential feels no long-range field, and it sets where the ions near the interface end up, and so the interface's dipole. Melting eight pairs again in r²SCAN moved their mean barriers by up to 0.7 eV, and the standard errors leave that out.", "A stack has a gap if r²SCAN gives it over 0.3 eV at its one k-point. The others are averaged in, and the mean is unsound if they are the majority.", "By our own rule, a cell is partly crystallised if its cations' strongest Bragg peak is over half a perfect crystal's. Glassy ones have 0.15 to 0.4 of it, and some lie between.", "The hybrid's gaps of these glasses can miss those of real films by about 2 eV either way. Silica's is 9.9 eV against a measured 8.9 (Afanas'ev and Stesmans, 2000)."], "this_stack": {"electron_barrier_ev": 2.917, "hole_barrier_ev": 1.643, "r2scan_gap_at_one_k_point_ev": 1.733}, "mean_of_all_stacks": {"electron_barrier_ev": 2.608, "hole_barrier_ev": 1.951, "percent_with_a_gap": 100.0}, "partly_crystallised": false, "strongest_bragg_peak_of_the_cations": 0.14, "mean_atom_of_the_channel_faces": {"bonds_to_insulator_anions": 2.125, "bonds_to_insulator_cations": 0.25, "bonds_along_the_face": 0.0, "share_with_under_four_bonds": 0.0}, "largest_force_left_ev_angstrom": 0.067, "quench_ps": 13.8, "structure_from_learned_potential": {"lattice_angstrom": [[11.81, 0.0, 0.0], [0.0, 11.81, 0.0], [0.0, 0.0, 36.628]], "sites_fractional": [["In", 0.9785, 0.0079, 0.411], ["In", 0.2377, 0.2121, 0.404], ["In", 0.9953, 0.4581, 0.4045], ["In", 0.2334, 0.7685, 0.3984], ["In", 0.4718, 0.9757, 0.4038], ["In", 0.7542, 0.2695, 0.4053], ["In", 0.5112, 0.5691, 0.4122], ["In", 0.7844, 0.7518, 0.3967], ["P", 0.1356, 0.3582, 0.3636], ["P", 0.3803, 0.1193, 0.3615], ["P", 0.1025, 0.8882, 0.3617], ["P", 0.3725, 0.6404, 0.364], ["P", 0.6118, 0.3914, 0.3699], ["P", 0.8683, 0.132, 0.3656], ["P", 0.6273, 0.8753, 0.3663], ["P", 0.8973, 0.6084, 0.3621], ["In", 0.9978, 0.246, 0.3224], ["In", 0.2457, 0.9969, 0.3226], ["In", 0.002, 0.7492, 0.3216], ["In", 0.2538, 0.5005, 0.3239], ["In", 0.5053, 0.2574, 0.3247], ["In", 0.7488, 0.0035, 0.3239], ["In", 0.5032, 0.7547, 0.3223], ["In", 0.7472, 0.4972, 0.3251], ["P", 0.125, 0.125, 0.2821], ["P", 0.375, 0.375, 0.2821], ["P", 0.125, 0.625, 0.2821], ["P", 0.375, 0.875, 0.2821], ["P", 0.625, 0.125, 0.2821], ["P", 0.875, 0.375, 0.2821], ["P", 0.625, 0.625, 0.2821], ["P", 0.875, 0.875, 0.2821], ["In", 0.0, 0.0, 0.2418], ["In", 0.25, 0.25, 0.2418], ["In", 0.0, 0.5, 0.2418], ["In", 0.25, 0.75, 0.2418], ["In", 0.5, 0.0, 0.2418], ["In", 0.75, 0.25, 0.2418], ["In", 0.5, 0.5, 0.2418], ["In", 0.75, 0.75, 0.2418], ["P", 0.125, 0.375, 0.2015], ["P", 0.375, 0.125, 0.2015], ["P", 0.125, 0.875, 0.2015], ["P", 0.375, 0.625, 0.2015], ["P", 0.625, 0.375, 0.2015], ["P", 0.875, 0.125, 0.2015], ["P", 0.625, 0.875, 0.2015], ["P", 0.875, 0.625, 0.2015], ["In", 0.0, 0.25, 0.1612], ["In", 0.25, 0.0, 0.1612], ["In", 0.0, 0.75, 0.1612], ["In", 0.25, 0.5, 0.1612], ["In", 0.5, 0.25, 0.1612], ["In", 0.75, 0.0, 0.1612], ["In", 0.5, 0.75, 0.1612], ["In", 0.75, 0.5, 0.1612], ["P", 0.125, 0.125, 0.1209], ["P", 0.375, 0.375, 0.1209], ["P", 0.125, 0.625, 0.1209], ["P", 0.375, 0.875, 0.1209], ["P", 0.625, 0.125, 0.1209], ["P", 0.875, 0.375, 0.1209], ["P", 0.625, 0.625, 0.1209], ["P", 0.875, 0.875, 0.1209], ["In", 0.9932, 0.0041, 0.0825], ["In", 0.2478, 0.2538, 0.0812], ["In", 0.9963, 0.5056, 0.0792], ["In", 0.2573, 0.7424, 0.0796], ["In", 0.4975, 0.9992, 0.0798], ["In", 0.7425, 0.2589, 0.0825], ["In", 0.4898, 0.5107, 0.0808], ["In", 0.7488, 0.7537, 0.0787], ["P", 0.131, 0.3835, 0.038], ["P", 0.3737, 0.1303, 0.0406], ["P", 0.1236, 0.8742, 0.0467], ["P", 0.3774, 0.6257, 0.0321], ["P", 0.6195, 0.3882, 0.0446], ["P", 0.8658, 0.1318, 0.0441], ["P", 0.6157, 0.8732, 0.0349], ["P", 0.8772, 0.6335, 0.0366], ["In", 0.0061, 0.2469, 0.0059], ["In", 0.2232, 0.019, 0.0083], ["In", 0.013, 0.7686, 0.0002], ["In", 0.2797, 0.4688, 0.9923], ["In", 0.5016, 0.2622, 0.0037], ["In", 0.7217, 0.0291, 0.0034], ["In", 0.5178, 0.7346, 0.9868], ["In", 0.7277, 0.5189, 0.0018], ["O", 0.0425, 0.3746, 0.7088], ["O", 0.9295, 0.0718, 0.4643], ["O", 0.8859, 0.8596, 0.4273], ["O", 0.4187, 0.0577, 0.9229], ["O", 0.551, 0.729, 0.7027], ["O", 0.9863, 0.7732, 0.7896], ["O", 0.4486, 0.801, 0.94], ["O", 0.9376, 0.6181, 0.7299], ["O", 0.2962, 0.5618, 0.8179], ["O", 0.4752, 0.1838, 0.8323], ["O", 0.1654, 0.3798, 0.8609], ["Ti", 0.7987, 0.1258, 0.4859], ["Ti", 0.9313, 0.9219, 0.6743], ["O", 0.698, 0.2067, 0.4555], ["O", 0.6605, 0.7758, 0.5527], ["Ti", 0.1738, 0.3183, 0.5901], ["O", 0.6231, 0.5358, 0.7532], ["Ba", 0.9649, 0.3029, 0.8816], ["O", 0.2556, 0.2062, 0.702], ["Ti", 0.812, 0.6857, 0.5434], ["O", 0.7999, 0.06, 0.9531], ["O", 0.5158, 0.0684, 0.7591], ["O", 0.1434, 0.0742, 0.4279], ["Ti", 0.5778, 0.1449, 0.7986], ["Ti", 0.5159, 0.5976, 0.7245], ["Ti", 0.0902, 0.5724, 0.9212], ["O", 0.6981, 0.6608, 0.8662], ["Ba", 0.0045, 0.8264, 0.4866], ["Ti", 0.5599, 0.1532, 0.618], ["Ti", 0.3825, 0.14, 0.7346], ["O", 0.2134, 0.7675, 0.8187], ["O", 0.1693, 0.6768, 0.4427], ["Ba", 0.3528, 0.9602, 0.8184], ["Ba", 0.1959, 0.0186, 0.5764], ["O", 0.2591, 0.9238, 0.9651], ["O", 0.2529, 0.9081, 0.8875], ["O", 0.1815, 0.3782, 0.7827], ["O", 0.7157, 0.8059, 0.8048], ["O", 0.1753, 0.6915, 0.7438], ["O", 0.9181, 0.5604, 0.5429], ["Ti", 0.2937, 0.6815, 0.778], ["Ba", 0.0947, 0.1894, 0.767], ["O", 0.7547, 0.387, 0.966], ["O", 0.4913, 0.4877, 0.6901], ["O", 0.7149, 0.016, 0.5065], ["O", 0.3829, 0.5758, 0.7521], ["O", 0.3743, 0.7999, 0.7689], ["Ti", 0.0266, 0.738, 0.7439], ["O", 0.8709, 0.3978, 0.7667], ["Ti", 0.994, 0.7814, 0.5917], ["O", 0.9026, 0.8219, 0.5495], ["Ba", 0.7444, 0.9702, 0.576], ["O", 0.3042, 0.1891, 0.457], ["O", 0.3635, 0.4934, 0.4428], ["Ti", 0.6529, 0.8002, 0.8493], ["Ba", 0.6151, 0.0626, 0.8909], ["Ba", 0.4681, 0.4224, 0.6246], ["Ti", 0.3535, 0.925, 0.9278], ["O", 0.4586, 0.0149, 0.4593], ["Ti", 0.2852, 0.0265, 0.4577], ["Ba", 0.4702, 0.4164, 0.8044], ["O", 0.6303, 0.2739, 0.6388], ["O", 0.404, 0.1842, 0.6246], ["Ba", 0.948, 0.2753, 0.6527], ["O", 0.5036, 0.8365, 0.8559], ["Ti", 0.9453, 0.5335, 0.5919], ["Ti", 0.1078, 0.9527, 0.875], ["O", 0.2369, 0.0007, 0.648], ["O", 0.8496, 0.2201, 0.5207], ["Ti", 0.7677, 0.239, 0.9526], ["Ba", 0.6321, 0.3331, 0.7133], ["Ba", 0.2342, 0.6211, 0.567], ["O", 0.8203, 0.4319, 0.6919], ["O", 0.8377, 0.4575, 0.6157], ["O", 0.1211, 0.8154, 0.5663], ["O", 0.9073, 0.0671, 0.6807], ["O", 0.0482, 0.6784, 0.9547], ["Ba", 0.6133, 0.9387, 0.7003], ["Ba", 0.733, 0.5022, 0.4741], ["Ti", 0.9612, 0.0436, 0.9531], ["Ba", 0.8668, 0.9606, 0.8183], ["O", 0.1704, 0.2217, 0.6299], ["O", 0.5225, 0.4121, 0.504], ["Ba", 0.2698, 0.887, 0.7083], ["Ti", 0.5809, 0.6455, 0.5643], ["O", 0.4159, 0.0651, 0.6913], ["Ti", 0.2918, 0.1368, 0.6577], ["Ba", 0.5068, 0.1903, 0.4972], ["O", 0.6756, 0.0617, 0.8226], ["Ba", 0.7415, 0.6339, 0.658], ["O", 0.2249, 0.9908, 0.4991], ["O", 0.7938, 0.4002, 0.8401], ["O", 0.8077, 0.7052, 0.4944], ["O", 0.1052, 0.4365, 0.4501], ["Ti", 0.1685, 0.4688, 0.8215], ["Ti", 0.4339, 0.5305, 0.4965], ["Ba", 0.2643, 0.419, 0.7165], ["Ti", 0.8073, 0.308, 0.8025], ["O", 0.9439, 0.8985, 0.9685], ["Ti", 0.0857, 0.7132, 0.8367], ["O", 0.2738, 0.06, 0.7589], ["O", 0.6918, 0.5574, 0.5455], ["O", 0.6735, 0.6407, 0.4221], ["O", 0.5164, 0.6279, 0.4698], ["Ba", 0.6319, 0.8275, 0.4785], ["O", 0.2816, 0.4246, 0.5938], ["O", 0.5685, 0.6117, 0.6108], ["O", 0.119, 0.0311, 0.8355], ["O", 0.3179, 0.9003, 0.4234], ["O", 0.0202, 0.041, 0.9076], ["O", 0.8509, 0.6815, 0.5977], ["O", 0.4265, 0.2842, 0.7463], ["O", 0.734, 0.2483, 0.9067], ["O", 0.0549, 0.6398, 0.6088], ["Ti", 0.9267, 0.4585, 0.7242], ["Ba", 0.7329, 0.3435, 0.5659], ["Ti", 0.2207, 0.5365, 0.4567], ["O", 0.6376, 0.174, 0.9807], ["O", 0.8047, 0.8449, 0.6799], ["O", 0.1733, 0.2251, 0.5511], ["O", 0.6626, 0.2731, 0.784], ["O", 0.2049, 0.4849, 0.9419], ["O", 0.6481, 0.6326, 0.9676], ["O", 0.0451, 0.5706, 0.8184], ["O", 0.9313, 0.229, 0.9546], ["O", 0.0408, 0.3994, 0.5915], ["Ba", 0.343, 0.3125, 0.9007], ["O", 0.394, 0.3526, 0.9718], ["Ba", 0.7997, 0.6077, 0.7978], ["O", 0.9097, 0.2006, 0.8128], ["O", 0.8666, 0.3793, 0.4312], ["Ba", 0.6683, 0.4704, 0.8989], ["O", 0.6198, 0.0219, 0.6327], ["O", 0.445, 0.6181, 0.5414], ["Ba", 0.8488, 0.7463, 0.9156], ["O", 0.2648, 0.5366, 0.5038], ["O", 0.9607, 0.51, 0.9093], ["O", 0.468, 0.4589, 0.8766], ["O", 0.0321, 0.8606, 0.7123], ["Ba", 0.378, 0.6621, 0.8793], ["O", 0.0107, 0.83, 0.864], ["O", 0.9762, 0.8968, 0.6248], ["O", 0.5968, 0.1677, 0.57], ["O", 0.745, 0.8911, 0.8773], ["O", 0.1453, 0.6487, 0.8802], ["Ba", 0.0737, 0.2365, 0.4894], ["O", 0.0777, 0.0948, 0.9863]]}, "structure_after_r2scan": {"lattice_angstrom": [[11.81, 0.0, 0.0], [0.0, 11.81, 0.0], [0.0, 0.0, 36.628]], "sites_fractional": [["In", 0.9794, 0.0028, 0.41], ["In", 0.2415, 0.2135, 0.4034], ["In", 0.0004, 0.4537, 0.4042], ["In", 0.2323, 0.7598, 0.397], ["In", 0.4717, 0.9723, 0.4029], ["In", 0.7562, 0.2654, 0.4047], ["In", 0.5116, 0.5646, 0.412], ["In", 0.7866, 0.7481, 0.3964], ["P", 0.1381, 0.3569, 0.3622], ["P", 0.3827, 0.1187, 0.3609], ["P", 0.1026, 0.8841, 0.3613], ["P", 0.3755, 0.6375, 0.363], ["P", 0.612, 0.3897, 0.3702], ["P", 0.8703, 0.1297, 0.3649], ["P", 0.6295, 0.8738, 0.3658], ["P", 0.8997, 0.6047, 0.3618], ["In", 0.9981, 0.2458, 0.3223], ["In", 0.2455, 0.996, 0.3232], ["In", 0.0004, 0.7476, 0.3213], ["In", 0.2543, 0.5007, 0.3237], ["In", 0.5057, 0.2573, 0.3246], ["In", 0.7487, 0.003, 0.3238], ["In", 0.5042, 0.7552, 0.3223], ["In", 0.7469, 0.4961, 0.3255], ["P", 0.125, 0.125, 0.2821], ["P", 0.375, 0.375, 0.2821], ["P", 0.125, 0.625, 0.2821], ["P", 0.375, 0.875, 0.2821], ["P", 0.625, 0.125, 0.2821], ["P", 0.875, 0.375, 0.2821], ["P", 0.625, 0.625, 0.2821], ["P", 0.875, 0.875, 0.2821], ["In", 0.0, 0.0, 0.2418], ["In", 0.25, 0.25, 0.2418], ["In", 0.0, 0.5, 0.2418], ["In", 0.25, 0.75, 0.2418], ["In", 0.5, 0.0, 0.2418], ["In", 0.75, 0.25, 0.2418], ["In", 0.5, 0.5, 0.2418], ["In", 0.75, 0.75, 0.2418], ["P", 0.125, 0.375, 0.2015], ["P", 0.375, 0.125, 0.2015], ["P", 0.125, 0.875, 0.2015], ["P", 0.375, 0.625, 0.2015], ["P", 0.625, 0.375, 0.2015], ["P", 0.875, 0.125, 0.2015], ["P", 0.625, 0.875, 0.2015], ["P", 0.875, 0.625, 0.2015], ["In", 0.0, 0.25, 0.1612], ["In", 0.25, 0.0, 0.1612], ["In", 0.0, 0.75, 0.1612], ["In", 0.25, 0.5, 0.1612], ["In", 0.5, 0.25, 0.1612], ["In", 0.75, 0.0, 0.1612], ["In", 0.5, 0.75, 0.1612], ["In", 0.75, 0.5, 0.1612], ["P", 0.125, 0.125, 0.1209], ["P", 0.375, 0.375, 0.1209], ["P", 0.125, 0.625, 0.1209], ["P", 0.375, 0.875, 0.1209], ["P", 0.625, 0.125, 0.1209], ["P", 0.875, 0.375, 0.1209], ["P", 0.625, 0.625, 0.1209], ["P", 0.875, 0.875, 0.1209], ["In", 0.9945, 0.0027, 0.0823], ["In", 0.2487, 0.2527, 0.0807], ["In", 0.9979, 0.5042, 0.0789], ["In", 0.259, 0.7408, 0.0794], ["In", 0.4992, 0.9975, 0.0795], ["In", 0.7442, 0.2571, 0.0823], ["In", 0.491, 0.5092, 0.0801], ["In", 0.7506, 0.7514, 0.0782], ["P", 0.1322, 0.3817, 0.0371], ["P", 0.3752, 0.1289, 0.0401], ["P", 0.1252, 0.8728, 0.0465], ["P", 0.3783, 0.6236, 0.0309], ["P", 0.6212, 0.3859, 0.0439], ["P", 0.8672, 0.1298, 0.0435], ["P", 0.6173, 0.8709, 0.0341], ["P", 0.8795, 0.6317, 0.0357], ["In", 0.0073, 0.2435, 0.005], ["In", 0.2255, 0.0159, 0.0077], ["In", 0.0169, 0.7673, 0.9993], ["In", 0.2819, 0.4643, 0.9911], ["In", 0.504, 0.2597, 0.0028], ["In", 0.7249, 0.0266, 0.0023], ["In", 0.5215, 0.7312, 0.986], ["In", 0.7303, 0.5151, 0.0008], ["O", 0.0491, 0.3707, 0.7075], ["O", 0.9356, 0.0611, 0.4641], ["O", 0.8882, 0.8553, 0.4263], ["O", 0.4204, 0.0523, 0.9207], ["O", 0.5771, 0.7084, 0.7024], ["O", 0.9902, 0.7648, 0.7886], ["O", 0.4538, 0.7984, 0.939], ["O", 0.9357, 0.6066, 0.73], ["O", 0.3029, 0.5555, 0.8165], ["O", 0.4774, 0.1736, 0.8321], ["O", 0.1718, 0.3681, 0.8587], ["Ti", 0.804, 0.1139, 0.4855], ["Ti", 0.9344, 0.9154, 0.672], ["O", 0.7064, 0.1972, 0.4548], ["O", 0.6627, 0.762, 0.5495], ["Ti", 0.1849, 0.3072, 0.5892], ["O", 0.628, 0.5146, 0.7545], ["Ba", 0.9687, 0.3009, 0.8819], ["O", 0.2586, 0.198, 0.7012], ["Ti", 0.8199, 0.6728, 0.5415], ["O", 0.8018, 0.0564, 0.9516], ["O", 0.5166, 0.059, 0.7587], ["O", 0.1438, 0.0744, 0.4241], ["Ti", 0.5799, 0.1331, 0.7986], ["Ti", 0.5276, 0.5828, 0.7246], ["Ti", 0.0941, 0.5711, 0.9206], ["O", 0.7017, 0.6497, 0.8647], ["Ba", 0.0105, 0.8261, 0.4872], ["Ti", 0.5636, 0.1433, 0.6166], ["Ti", 0.3841, 0.1325, 0.7348], ["O", 0.2177, 0.7605, 0.8171], ["O", 0.1736, 0.6632, 0.4408], ["Ba", 0.3566, 0.9514, 0.8182], ["Ba", 0.1734, 0.0093, 0.5816], ["O", 0.2608, 0.9209, 0.9643], ["O", 0.2567, 0.8991, 0.8867], ["O", 0.1864, 0.3767, 0.7808], ["O", 0.7222, 0.7935, 0.8039], ["O", 0.1765, 0.6829, 0.7424], ["O", 0.9303, 0.5525, 0.542], ["Ti", 0.2978, 0.6761, 0.776], ["Ba", 0.0987, 0.186, 0.7718], ["O", 0.7579, 0.3829, 0.9649], ["O", 0.5018, 0.474, 0.69], ["O", 0.7165, 0.0041, 0.5045], ["O", 0.3896, 0.5718, 0.7502], ["O", 0.3727, 0.7972, 0.7652], ["Ti", 0.0268, 0.7263, 0.7431], ["O", 0.881, 0.3788, 0.767], ["Ti", 0.997, 0.77, 0.5908], ["O", 0.9024, 0.813, 0.5487], ["Ba", 0.7387, 0.9544, 0.5749], ["O", 0.3027, 0.181, 0.4567], ["O", 0.3673, 0.4841, 0.4407], ["Ti", 0.6563, 0.7887, 0.8478], ["Ba", 0.6207, 0.0536, 0.891], ["Ba", 0.4788, 0.4164, 0.6242], ["Ti", 0.3561, 0.9198, 0.9271], ["O", 0.4556, 0.0033, 0.4586], ["Ti", 0.2798, 0.019, 0.4546], ["Ba", 0.4766, 0.4081, 0.804], ["O", 0.6424, 0.2641, 0.6341], ["O", 0.4115, 0.1837, 0.626], ["Ba", 0.958, 0.2697, 0.6522], ["O", 0.5053, 0.8206, 0.8528], ["Ti", 0.9544, 0.5243, 0.5914], ["Ti", 0.111, 0.9447, 0.8749], ["O", 0.2429, 0.9928, 0.647], ["O", 0.8547, 0.2033, 0.5215], ["Ti", 0.7697, 0.2342, 0.9519], ["Ba", 0.6383, 0.317, 0.7135], ["Ba", 0.2359, 0.6058, 0.5666], ["O", 0.8251, 0.4175, 0.6923], ["O", 0.8502, 0.4441, 0.6151], ["O", 0.1208, 0.8006, 0.5634], ["O", 0.9175, 0.0609, 0.6788], ["O", 0.053, 0.6805, 0.953], ["Ba", 0.6087, 0.9228, 0.6994], ["Ba", 0.7328, 0.4945, 0.4725], ["Ti", 0.9642, 0.0405, 0.9524], ["Ba", 0.8709, 0.9506, 0.8184], ["O", 0.1751, 0.2106, 0.6287], ["O", 0.5264, 0.3953, 0.5014], ["Ba", 0.2555, 0.8883, 0.7095], ["Ti", 0.59, 0.6306, 0.5636], ["O", 0.4163, 0.0553, 0.6915], ["Ti", 0.2997, 0.1287, 0.6579], ["Ba", 0.5124, 0.1747, 0.4968], ["O", 0.6757, 0.0475, 0.8224], ["Ba", 0.7528, 0.6241, 0.6589], ["O", 0.2072, 0.979, 0.4934], ["O", 0.7969, 0.3919, 0.8395], ["O", 0.8162, 0.6912, 0.4926], ["O", 0.1131, 0.4214, 0.4484], ["Ti", 0.1757, 0.463, 0.8205], ["Ti", 0.438, 0.5145, 0.4969], ["Ba", 0.2701, 0.4125, 0.7158], ["Ti", 0.8108, 0.2953, 0.8031], ["O", 0.9441, 0.8966, 0.9684], ["Ti", 0.091, 0.7061, 0.8357], ["O", 0.274, 0.0566, 0.7597], ["O", 0.7014, 0.5425, 0.5445], ["O", 0.669, 0.6453, 0.4219], ["O", 0.5206, 0.6139, 0.4708], ["Ba", 0.6313, 0.8159, 0.4775], ["O", 0.2948, 0.4117, 0.5923], ["O", 0.5839, 0.6043, 0.6106], ["O", 0.1224, 0.022, 0.8353], ["O", 0.3153, 0.8962, 0.4197], ["O", 0.0234, 0.0354, 0.9069], ["O", 0.8574, 0.67, 0.5962], ["O", 0.4297, 0.2763, 0.7457], ["O", 0.737, 0.2429, 0.906], ["O", 0.0604, 0.632, 0.61], ["Ti", 0.9307, 0.4463, 0.7244], ["Ba", 0.7392, 0.3283, 0.5667], ["Ti", 0.2258, 0.5244, 0.4557], ["O", 0.6385, 0.1699, 0.9793], ["O", 0.8041, 0.8445, 0.6745], ["O", 0.1824, 0.2106, 0.5511], ["O", 0.6674, 0.2592, 0.7838], ["O", 0.207, 0.4804, 0.9407], ["O", 0.6519, 0.6297, 0.9664], ["O", 0.0511, 0.5632, 0.8174], ["O", 0.9338, 0.2244, 0.9533], ["O", 0.0565, 0.3957, 0.5891], ["Ba", 0.3471, 0.3004, 0.8999], ["O", 0.3976, 0.3501, 0.9702], ["Ba", 0.8059, 0.5945, 0.7985], ["O", 0.912, 0.1893, 0.8153], ["O", 0.8666, 0.3794, 0.429], ["Ba", 0.6705, 0.4626, 0.8984], ["O", 0.6171, 0.0105, 0.632], ["O", 0.452, 0.5926, 0.543], ["Ba", 0.8488, 0.7386, 0.9162], ["O", 0.2701, 0.5231, 0.503], ["O", 0.9637, 0.5106, 0.9081], ["O", 0.4715, 0.4486, 0.8754], ["O", 0.0269, 0.8471, 0.7108], ["Ba", 0.3823, 0.6524, 0.8788], ["O", 0.0152, 0.8223, 0.8633], ["O", 0.9879, 0.8915, 0.6224], ["O", 0.5969, 0.1497, 0.5682], ["O", 0.7467, 0.88, 0.8764], ["O", 0.1522, 0.6411, 0.879], ["Ba", 0.0841, 0.2217, 0.4893], ["O", 0.082, 0.0935, 0.9849]]}, "definitions": "The barrier for holes is the channel's valence edge less the insulator's, and that for electrons is the insulator's conduction edge less the channel's. By our own rule, the glass's valence edge passes over one filled level for every 20 anions, which in oxides usually puts it 0.2 to 0.7 eV under the highest, and with nitrogen can put it further. Its conduction edge passes over up to as many empty levels that are spread over fewer than ten atoms.", "run_times": ["r²SCAN and HSE06 on the channel's crystal in our DFT code (8 atoms): 28 s on 16 vCPUs (AMD EPYC).", "melt, quench and vibrations of the glass with PET-MAD, 6 runs (100 atoms): 1,839 to 3,179 s each on 4 vCPUs (AMD EPYC).", "r²SCAN relaxation of the glass in our DFT code, 6 runs (100 atoms): 161 to 1,033 s each on 16 vCPUs (AMD EPYC, Intel Xeon).", "levels of the glass in our DFT code, once with HSE06 and twice with dielectric-dependent PBE0, 6 runs (100 atoms): 462 to 707 s each on 16 vCPUs (AMD EPYC, Intel Xeon).", "melt and quench of the insulator on the channel with PET-MAD, 10 runs (235 atoms): 760 to 1,197 s each on 16 vCPUs (AMD EPYC, Intel Xeon).", "r²SCAN relaxation of the stack in our DFT code, 10 runs (235 atoms): 251 to 952 s each on 16 vCPUs (AMD EPYC, Intel Xeon)."]}